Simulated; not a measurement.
{"formula": "CaYPt4In2", "space_group": "P-6m2", "property": "optical response and colour of a metal", "method": {"name": "r²SCAN", "program": "dft", "known_error": "In our tests on 21 metals, its reflectance near 633 nm missed the measured one by 4 percentage points in the median, but by 19 to 28 in copper, TiN and AuAl₂, and in an earlier test by 38 in VN."}, "notes": ["The spectrum is that of independent particles, without local fields or spin–orbit coupling. The free electrons' damping isn't calculated, but taken as 0.1 eV. The transitions between bands are smeared by 0.1 eV, and their lifetimes, which would smooth peaks and dips, are left out.", "A reflectance is a flat surface's at normal incidence, and the colour is that of its mirror reflection in daylight. They and ε are means over polarisations. The film is free-standing and has that mean ε, and the sunlight is AM1.5G. The sphere is far smaller than the wavelength, and a value for a range is a mean over photon energy.", "The lowest plasmon is taken as the first energy at which ε₁ rises through zero with an ε₂ under 2, or under 5 if that zero is sharp. The strongest peak of energy loss can lie far higher. Over 8 eV ε₁ often grazes zero, so the plasmon can be many eV wide, and another zero could have counted. Its energy hasn't been tested against measurement."], "structure": {"cell": {"a": 4.556, "c": 9.028}, "sites": [["Ca", "1a", 0, 0, 0], ["Y", "1d", "1/3", "2/3", 0.5], ["Pt", "2g", 0, 0, 0.3427], ["Pt", "2h", "1/3", "2/3", 0.1649], ["In", "2i", "2/3", "1/3", 0.2448]], "relaxed_in": "r²SCAN", "starting_structure": "a calculated one from the Open Quantum Materials Database"}, "values": {"unscreened_plasma_energy_of_free_electrons_eV": 4.7, "least_unscreened_plasma_energy_over_polarisations_eV": 3.98, "polarisation_of_plasmon_and_onset": "across c", "lowest_plasmon_eV": 11.62, "interband_onset_eV": null, "reflectance_percent": {"450 nm": 48, "550 nm": 50, "633 nm": 53, "650 nm": 55}, "permittivity_at_633_nm": {"ε1": -3.7, "ε2": 12}, "interband_ε2": {"0.5 eV": 104, "0.75 eV": 50, "1 eV": 37, "1.25 eV": 25, "1.5 eV": 15, "2 eV": 12, "3 eV": 9.0, "5 eV": 6.0}, "plasmonic_quality_−ε1/ε2_at_633_nm": 0.31, "colour_CIELAB": {"L*": 77, "a*": -1, "b*": 2, "C*": 2}, "sunlight_absorbed_by_an_opaque_piece_percent": 37, "daylight_through_a_10_nm_film_percent": 33, "width_of_hyperbolic_range_eV": 0.0, "absorption_of_a_small_sphere_in_water_um2_per_um3": {"400 to 700 nm": 23, "700 to 1350 nm": 5.5}, "mean_interband_ε2_from_800_to_2500_nm": 41}, "ground_state": {"method": "r²SCAN", "program": "dft", "energy_above_hull_meV_per_atom": 40, "magnetic_order": "none"}, "notes_on_the_results": {"notes": ["The free electrons' plasma energy is 4.70 eV (5.0 across c and 4.0 along c). The plasmon is given for light polarised across c, where the crystal conducts best. That polarisation's ε₁ first rises through zero at 5.12 eV, but with an ε₂ of 5.8 that is too damped to count as a plasmon. The lowest zero that is sharp, or has little loss, is the plasmon at 11.62 eV.", "For light polarised across c, the ε₂ of the transitions between bands is already over 1 at 0.3 eV, the lowest energy that is looked at, so no onset is given. A clear window, in which it stays under 1 just above the plasmon, is looked for only where the plasmon lies under 5 eV.", "At 633 nm, depending on the polarisation, it reflects 56% across c and 48% along c, a contrast of 9 points by the unrounded values.", "The absorption of a small sphere of it in water has no strong, clear peak between 0.5 and 5 eV, but rises to 64 μm² per μm³ by 5 eV. The sphere's plasmon needs ε₁ near −3.5 and a small ε₂.", "From 3.94 eV to 5.12 eV, ε₁ is negative for one polarisation and positive for another, and that is the widest of several such stretches. But to count as hyperbolic it has to be larger in size than ε₂ in both, and no such range is 0.05 eV wide. Within that stretch it comes nearest at 4.15 eV, where ε is −1.6 + 6.2i across c and 1.2 + 4.7i along c."]}, "run_times": {"this_property": ["r²SCAN single point with independent-particle optics (8 atoms, 500 k-points, 138 bands, k·p interpolation between the k-points): 97 s on 4 vCPUs (AMD EPYC)."]}}